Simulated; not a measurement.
{"formula": "CaHg2TeO6", "space_group": "R-3", "property": "relaxed structure and formation energy", "method": {"name": "r²SCAN", "program": "our DFT code", "known_error": "On oxides and halides in our tests, it missed measured formation enthalpies by 0.07 eV per atom and volumes by 1% on average. Its competing phases and elements may have used any of our builds. Put on one zero, their energies agreed within 0.13 meV per atom in nine of ten, but about one magnetic run in fifty ended in another state."}, "notes": ["A learned potential took the relaxation's first steps, and DFT finished it. No distortion of lower symmetry was looked for, except any that an order of spins or orbitals brings, so the crystal may be unstable against one.", "The values with spin–orbit coupling rest on a further run, with no atom moved. All the others leave it out. In our tests on six compounds, our DFT code and VASP differed by 0.01 eV per atom on average in the coupling's effect on the formation energy.", "The hull is built from a list of measured and predicted phases of these elements, in the same method. Most of those were relaxed by a learned potential and then loosely by DFT, which in a few left the potential's cell as it was.", "Our list of phases has no other structure of this formula, so none was compared.", "The gap in r²SCAN is typically 20 to 30% too narrow, by our tests."], "structure": {"cell": {"a": 5.674, "c": 14.401}, "sites": [["Ca", "3a", 0, 0, 0], ["Hg", "6c", 0, 0, 0.2487], ["Te", "3b", 0, 0, 0.5], ["O", "18f", 0.0357, 0.2944, 0.5778]], "relaxed_in": "r²SCAN", "before_relaxation": {"source": "a calculated one from the Alexandria database", "space_group": "R-3", "cell": {"a": 5.744, "c": 14.696}, "sites": [["Ca", "3a", 0, 0, 0], ["Hg", "6c", 0, 0, 0.2462], ["Te", "3b", 0, 0, 0.5], ["O", "18f", 0.0373, 0.2958, 0.5774]]}}, "values": {"formation_energy_eV_per_atom": -1.346, "energy_above_hull_meV_per_atom": 1, "cohesive_energy_eV_per_atom": 3.58, "band_gap_eV": 1.31, "gap_is_direct": true, "least_direct_gap_eV": 1.31, "density_g_per_cm3": 8.25, "volume_Å3_per_atom": 13.38, "magnetic_order": "none", "formation_energy_with_spin_orbit_eV_per_atom": -1.335, "band_gap_with_spin_orbit_eV": 1.22, "least_direct_gap_with_spin_orbit_eV": 1.22, "dimensions_of_bonding": 3, "is_polar": false, "nearest_neighbours_Å": {"Te–O": 1.94, "Hg–O": 2.21, "Ca–O": 2.32}, "neighbours": {"Ca": "6 O at 2.32 Å [CaO₆ octahedron]", "Hg": "3 O at 2.21 Å [HgO₃ trigonal plane]", "Te": "6 O at 1.94 Å [TeO₆ octahedron]", "O": "1 Te at 1.94 Å, 1 Hg at 2.21 Å and 1 Ca at 2.32 Å"}, "shortest_distances_of_other_pairs_Å": {"Ca–Hg": 3.5}, "lowest_mixture_of_other_formulas": [{"formula": "Ca5Te3O14", "space_group": "Cmce", "share_of_atoms": 0.44, "formation_energy_eV_per_atom": -2.271, "structure_is_from": "the Materials Project"}, {"formula": "Hg3TeO6", "space_group": "Ia-3", "share_of_atoms": 0.4, "formation_energy_eV_per_atom": -0.708, "structure_is_from": "the Materials Project"}, {"formula": "HgO", "space_group": "Pnma", "share_of_atoms": 0.16, "formation_energy_eV_per_atom": -0.403, "structure_is_from": "the Materials Project"}], "energy_above_that_mixture_meV_per_atom": 1}, "notes_on_the_results": {"notes": ["Through its 6 O, Ca shares corners with 6 Hg and 6 Te. Through its 3 O, Hg shares corners with 3 Ca and 3 Te. Through its 6 O, Te shares corners with 6 Ca and 6 Hg.", "The formation energy is relative to fcc Ca, solid Hg, trigonal Te and O₂ molecules.", "The relaxed crystal is itself among the listed phases, one from Alexandria.", "No moments survive from a start with parallel spins.", "The band gap is direct, at Γ."]}, "run_times": {"relaxation_and_ground_state": ["The learned potential PET-MAD, first guess at the structure, which DFT may not use (10 atoms): 14 s on 4 vCPUs (AMD EPYC).", "Our DFT code, r²SCAN single point, 3 runs (10 atoms): from 8 s (4×4×4 k-mesh, spin-polarised) to 12 s (7×7×7 k-mesh) on 4 vCPUs (Intel Xeon), summing to 28 s.", "Our DFT code, r²SCAN relaxation (10 atoms, 4×4×4 k-mesh, 7 steps): 19 s on 4 vCPUs (Intel Xeon).", "Our DFT code, r²SCAN single point with band energies, 2 runs (10 atoms, 4×4×4 k-mesh): 5 s (bands at 3 k-points) and 11 s (bands at 88 k-points) on 4 vCPUs (Intel Xeon).", "Our DFT code, r²SCAN+SOC single point with band energies (10 atoms, 4×4×4 k-mesh, bands at 8 k-points): 26 s on 4 vCPUs (Intel Xeon).", "Together these used 6.9 vCPU-minutes."]}}